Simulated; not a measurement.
{"formula": "CoNi2Zn4", "space_group": "I4/mmm", "property": "plasma frequency and Fermi velocity", "method": {"name": "r²SCAN", "program": "The DFT code and BoltzTraP2 26.3.1", "known_error": "In our tests on 28 metals, its plasma frequencies missed the measured ones by 13% in the median and were mostly too high, most of all in the magnets Fe and FeSn, at 1.7 and 2.6 times the measured."}, "notes": ["BoltzTraP2 interpolated the bands from 1353 irreducible k-points. The sums over the Fermi surface are at 300 K, without spin–orbit coupling, averaged over magnetic domains. The plasma frequency is Drude's, unscreened. All electrons are taken to have one mean free path λ, which isn't calculated. Correlations that make electrons heavier are left out.", "These are the figures of the magnetic order that is given, and can change much with that order.", "The remaining notes are on the crystal's structure and ground state.", "r²SCAN puts the magnetic metals Cr, Fe and Co too low in energy beside many of their compounds, so one that has been made can seem unstable, most of all where that element is among its competing phases."], "caution": "The crystal's structure or ground state is in some doubt; see the notes after the results.", "values": {"plasma_frequency_eV": 3.77, "rms_fermi_velocity_1e5_m_per_s": 4.49, "resistivity_times_mean_free_path_1e-16_ohm_m2": 16.7, "lowest_plasma_frequency_eV": 3.23, "highest_plasma_frequency_eV": 4.67, "resistivity_times_mean_free_path_along_best_axis_1e-16_ohm_m2": 10.9, "resistivity_times_mean_free_path_along_worst_axis_1e-16_ohm_m2": 22.7}, "structure": {"cell": {"a": 5.606, "c": 5.725}, "sites": [["Co", "2a", 0, 0, 0], ["Ni", "4c", 0, 0.5, 0], ["Zn", "8f", 0.25, 0.25, 0.25]], "relaxed_in": "r²SCAN", "starting_structure": "a calculated one from the Alexandria database"}, "ground_state": {"method": "r²SCAN", "program": "dft", "energy_above_hull_meV_per_atom": 93, "magnetic_order": "antiferromagnetic"}, "notes_on_the_results": {"notes": ["The plasma frequency is 3.23 eV in the ab plane and 4.67 along c, with a root mean square of 3.77. On their own k-mesh, these sums have 0.35 states per eV and atom at the Fermi level.", "The resistivity times λ is 22.7 × 10⁻¹⁶ Ω m² in the ab plane and 10.9 along c, with a harmonic mean of 16.7.", "The remaining notes are on the crystal's structure and ground state.", "Only some starts reach its moments, and DFT often gives such a metal moments that the real one lacks, so this one's may not be real."]}, "run_times": {"this_property": ["r²SCAN single point with band energies, 9 runs (14 atoms, 500 k-points, spin-polarised): from 30 s (bands at 82 k-points) to 90 s (bands at 320 k-points) on 16 vCPUs (AMD EPYC), summing to 8.1 min.", "BoltzTraP2, band interpolation and Boltzmann transport, 4 runs (14 atoms, 16 bands): from 7 s (82 irreducible k-points) to 15 s (1,353 irreducible k-points) on 4 vCPUs (AMD EPYC), summing to 39 s.", "Together these used 2.2 vCPU-hours."]}}